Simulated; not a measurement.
{"formula": "MgGeO3", "space_group": "Cmcm", "property": "point defect", "of": {"defect": "Al on Ge's site"}, "method": {"name": "r²SCAN supercell at one k-point, searched from several starting structures in PBEsol, relaxed in VASP, given its energies by single points in our DFT code, corrected for its size, and set against HSE06's band edges", "program": "VASP 6.6.1 for the supercells' structures, with our DFT code for their energies, our DFT code for the band edges and the permittivity, and pydefect 0.10.1 for the correction", "known_error": "Twenty-four acceptors' levels were 0.26 eV from measured ones on average, and mostly too deep, and localised holes were up to 0.8 eV too deep; formation energies were 0.5 eV off for Schottky and Frenkel pairs, nearly all in halides, and a like calculation of neutral oxygen vacancies was 0.8 eV off. All those tests but the oxygen vacancies' had VASP's energies for the supercells, and not our DFT code's. The cells weren't relaxed again in our DFT code, which would usually change the energies only slightly. A capture's relaxation and emission peak are more sensitive to that."}, "notes": ["Charges from +1 to −1 were calculated, in a supercell of 120 atoms whose images lie 10.9 Å apart. There, at one mean-value k-point, away from Γ, VASP relaxed ten defect structures with PBEsol, and then, with r²SCAN, the best at each charge that the defect held. A relaxation stops, often at its first step in the second functional, once it is predicted to gain under 4 meV more in the first or 8 meV in the second, and that gain is counted. One that runs out of steps may have up to 50 meV left. The size correction (after Kumagai and Oba) uses a static permittivity of 11 to 36 by axis.", "The remaining notes are on the crystal's structure and ground state.", "The gap in r²SCAN is typically 20 to 30% too narrow, by our tests."], "caution": "Some of these results are doubtful; see the notes after them.", "structure": {"cell": {"a": 2.809, "b": 9.342, "c": 6.931}, "sites": [["Mg", "4c", 0, 0.26, 0.25], ["Ge", "4a", 0, 0, 0], ["O", "4c", 0, 0.9169, 0.25], ["O", "8f", 0, 0.3691, 0.5599]], "relaxed_in": "r²SCAN", "starting_structure": "a calculated one from the Materials Project"}, "values": {"host_band_gap_eV": 4.73, "stable_charges": [0, -1], "further_charges_may_be_stable": true, "transition_levels": [{"charges": "0/-1", "above_valence_band_eV": 1.39, "below_conduction_band_eV": 3.34, "kind": "hole localised at the defect"}], "formation_energy_with_fermi_level_at_valence_band_top_eV": {"+1": null, "0": 1.33, "-1": 2.72}, "formation_energy_with_fermi_level_in_mid_gap_eV": 0.35, "growth_for_these_energies": {"favours_the_defect": "most", "chemical_potentials_from_elements_at_0_K_eV": {"Al": -6.67, "Ge": -3.25}, "in_equilibrium_with": ["the phases into which the crystal would decompose, in its place", "O₂ gas at 1000 K and 1 bar", "solid GeO₂ from the Materials Project", "solid Al₂GeO₅ (structure by analogy)"]}, "unpaired_electrons": {"0": 1, "-1": 0}, "capture_of_a_carrier": {"charge_before": 0, "captures": "electron", "zero_phonon_line_eV": 3.34, "relaxation_energy_eV": 1.47, "mean_phonon_energy_meV": 69, "huang_rhys_factor": 21.4, "classical_barrier_to_nonradiative_capture_eV": 0.59, "emission_peak_if_radiative_eV": 1.87, "emission_width_at_300_K_eV": 0.8}}, "ground_state": {"method": "r²SCAN", "program": "our DFT code", "energy_above_hull_meV_per_atom": 140, "magnetic_order": "none"}, "notes_on_the_results": {"notes": ["Aligned by the mean electrostatic potential, HSE06's valence-band top lies 0.85 eV below r²SCAN's, and its conduction-band bottom 0.23 eV above r²SCAN's, whose gap is 3.65 eV with the supercell's settings. Unless it is said below, a deep level stays put while those edges move, so its depth changes by that edge's shift.", "The formation energies and levels are from single points in our DFT code with r²SCAN, at the same k-point, on the structures that VASP relaxed: the perfect cell's and the defect's at charges of +1, 0 and −1, and also as the trapped hole distorts it. The elements' energies are our DFT code's too, as the chemical potentials are. The structures, the spins, the orbitals that decide which states count and the relaxation that follows a capture are VASP's. So are r²SCAN's own gap and band edges above, and the energy by which the perfect crystal traps a carrier, which therefore compares only roughly with the energies here.", "At the level (0/−1) the hole is localised on a pair of O that were 2.64 Å apart. Its energy is taken from the orbital that it empties, in the distorted cell with that orbital filled, since r²SCAN would spread it out, and moves with the valence-band top from r²SCAN to HSE06. It isn't known whether the defect can turn positive, since no starting structure put a second hole into the first one's distortion.", "At a charge of −1, it has 6 O at 1.89 to 1.92 Å, where Ge had 6 O at 1.91 Å. At a charge of 0 the defect has the localised hole. It is shared by two O, which close from 2.64 to 2.29 Å and hold 60% and 26% of its orbital.", "At a charge of +1 it or the atoms near it can rearrange, but the best such structure that was found didn't come out stable: it has 6 O at 1.77 to 1.96 Å, where Ge had 6 O at 1.91 Å, and lies 0.3 Å off the site, and one O atom has moved 0.7 Å off its site, and two O have formed a bond of 1.58 Å.", "These energies put the crystal 132 meV per atom above its competing phases of other formulas, so it is taken as level with them, which narrows the chemical potentials' range or fixes them.", "At a charge of 0 the defect can capture an electron from the conduction-band bottom, which frees 3.34 eV. The atoms then move, by 2.5 amu^½ Å in mass-weighted distance, and give 1.47 eV to phonons, so the emission peaks at 1.87 eV. Of that relaxation, 0.40 eV is the correction for the cell's size, mostly for the ions' polarisation beyond it. The motion and its forces are only those within the cell. By the forces that set off that motion, the phonons' mean energy is 69 meV, and so the Huang–Rhys factor is 21. That makes the band 0.75 eV wide at half its height in the cold, and 0.80 eV at 300 K. The two states' parabolas cross 0.59 eV up, which is the classical barrier to capture without light. Any error in HSE06's gap passes into these energies. Stiff modes rule the phonons' mean energy, so the Huang–Rhys factor is a lower bound. In our tests in GaN, this method's emission peaks were 0.15 to 0.9 eV too low.", "By this method a hole also traps itself in the perfect crystal, by 0.98 eV, so no more than the rest of its depth binds it to the defect.", "O₂ is taken as no richer than at 1000 K and 1 bar, and all else is at 0 K. With the Fermi level less than 2.01 eV below the conduction-band bottom its energy is below zero, so it would form until it had pushed the Fermi level back. No growth is in equilibrium with so unstable a crystal. Its own atoms' chemical potentials are on average 0.13 eV higher than those that are used, and one element's may be many times that, which would shift the formation energies, but not the levels.", "Only the nearest neighbours are listed, so longer bonds may be left out. HSE06 often makes so wide a gap too narrow, by a few tenths of an eV or, in the widest, by over 2 eV, so levels may lie further from one edge or both than is given, and one just inside the true gap may be missed. The edges' error also passes into the formation energies of charged states, and of those with a shallow or localised carrier.", "With two or more holes, this defect may have a lower structure than the search found, since two O atoms can then bond, and not every pair was tried. So the values that this is likeliest to change aren't given, and the others are for the structures that were found.", "The remaining notes are on the crystal's structure and ground state.", "The crystal lies 140 meV per atom above another structure of this formula, a measured one (COD 9000963) in space group C2/c."]}, "run_times": {"this_property": ["Our DFT code, r²SCAN single point, 6 runs: from 8 s (10 atoms, 120 k-points) to 2.7 min (120 atoms, 1 k-point, spin-polarised) on 4 vCPUs, summing to 7.5 min.", "Our DFT code, HSE06 single point with band energies (10 atoms, 81 k-points, bands at 4 k-points): 24 s on 16 vCPUs (AMD EPYC).", "Our DFT code, r²SCAN single point with band energies, 2 runs (10 atoms, 300 k-points): 7 s (bands at 22 k-points) and 18 s (bands at 4 k-points) on 4 vCPUs.", "Our DFT code, r²SCAN DFPT Γ-point phonons, permittivity and Born charges with their ground state (10 atoms, 120 k-points, further k-points of its own for the field's response): 12 s on 16 vCPUs (AMD EPYC).", "pydefect, finite-size charge corrections, 15 runs: 2 to 4 s each on 4 vCPUs (AMD EPYC), summing to 40 s.", "Its runs, timed or not, include those on the perfect crystal, and any on an element, but not those behind its hull of competing phases."]}}